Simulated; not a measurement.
{"formula": "La2Ti3O9", "space_group": "C2/m", "property": "relaxed structure and formation energy", "method": {"name": "r²SCAN", "program": "dft", "known_error": "On oxides and halides in our tests, it missed measured formation enthalpies by 0.07 eV per atom and volumes by 1% on average. Its competing phases and elements may have used one too. Put on one zero, their energies agreed within 0.13 meV per atom in nine of ten, but about one magnetic run in fifty ended in another state."}, "notes": ["The hull is built from a list of measured and predicted phases of these elements, in the same method. Most of those were relaxed by a learned potential and then loosely by DFT, which in a few left the potential's cell as it was.", "In our tests the cohesive energies of 22 transition metals missed by 0.4 eV per atom on average, and a compound carries its elements' errors in proportion.", "A label such as La1 counts that element's sites, in the structure's order.", "The formation energy is relative to double hcp La, ω-Ti (lower in r²SCAN than its usual form) and O₂ molecules.", "The relaxed crystal is itself among the listed phases, one from the Materials Project.", "The gap in r²SCAN is typically 20 to 30% too narrow, by our tests."], "caution": "Some of these results are doubtful; see the notes after them.", "structure": {"cell": {"a": 16.408, "b": 5.463, "c": 9.528, "beta": 125}, "sites": [["La", "2a", 0, 0, 0], ["La", "2d", 0, 0.5, 0.5], ["La", "4i", 0.1683, 0, 0.5017], ["Ti", "4i", 0.0907, 0, 0.76], ["Ti", "4i", 0.2477, 0, 0.2323], ["Ti", "4i", 0.4182, 0, 0.7553], ["O", "2b", 0, 0.5, 0], ["O", "2c", 0, 0, 0.5], ["O", "4i", 0.1543, 0, 0.9972], ["O", "4i", 0.3293, 0, 0.5001], ["O", "8j", 0.0083, 0.242, 0.2669], ["O", "8j", 0.1591, 0.2511, 0.7263], ["O", "8j", 0.1665, 0.2397, 0.2588]], "relaxed_in": "r²SCAN", "before_relaxation": {"source": "a calculated one from the Materials Project", "space_group": "C2/m", "cell": {"a": 16.527, "b": 5.509, "c": 9.6, "beta": 125.01}, "sites": [["La", "2a", 0, 0, 0], ["La", "2d", 0, 0.5, 0.5], ["La", "4i", 0.167, 0, 0.5008], ["Ti", "4i", 0.0906, 0, 0.7606], ["Ti", "4i", 0.2484, 0, 0.2347], ["Ti", "4i", 0.4179, 0, 0.7546], ["O", "2b", 0, 0.5, 0], ["O", "2c", 0, 0, 0.5], ["O", "4i", 0.1542, 0, 0.9988], ["O", "4i", 0.3322, 0, 0.5013], ["O", "8j", 0.0081, 0.2393, 0.2644], ["O", "8j", 0.1582, 0.2511, 0.7246], ["O", "8j", 0.1675, 0.2382, 0.2622]]}}, "values": {"formation_energy_eV_per_atom": -3.545, "energy_above_hull_meV_per_atom": 31, "cohesive_energy_eV_per_atom": 6.94, "band_gap_eV": 2.48, "density_g_per_cm3": 5.37, "volume_Å3_per_atom": 12.49, "magnetic_order": "none", "dimensions_of_bonding": 3, "is_polar": false, "nearest_neighbours_Å": {"Ti–O": 1.85, "La–O": 2.55}, "neighbours": {"La1": "12 O at 2.55 to 2.80 Å [LaO₁₂ cuboctahedron]", "La2 and La3": "12 O at 2.62 to 2.80 Å [LaO₁₂ cuboctahedron]", "Ti1, Ti2 and Ti3": "6 O at 1.85 to 2.09 Å [TiO₆ octahedron, uneven bonds, angles 81 to 105°]", "O1 and O6": "2 Ti at 1.91 Å (162 to 180° apart) and 2 La at 2.62 to 2.73 Å", "O2 and O4": "2 Ti at 1.99 to 2.09 Å (175 to 180° apart) and 4 La at 2.65 to 2.80 Å", "O3": "2 Ti at 1.85 and 1.87 Å (164° apart) and 1 La at 2.55 Å", "O5 and O7": "2 Ti at 1.94 to 1.99 Å (168 to 169° apart) and 3 La at 2.63 to 2.80 Å"}, "shortest_distances_of_other_pairs_Å": {"La–Ti": 3.33, "Ti–Ti": 3.69, "La–La": 3.84}, "lowest_mixture_of_other_formulas": [{"formula": "La2Ti4O11", "space_group": "C2/c", "share_of_atoms": 0.607, "formation_energy_eV_per_atom": -3.536, "structure_is_by_analogy": true}, {"formula": "La2Ti2O7", "space_group": "P2_1", "share_of_atoms": 0.393, "formation_energy_eV_per_atom": -3.639, "structure_is_from": "the Materials Project"}], "energy_above_that_mixture_meV_per_atom": 31}, "notes_on_the_results": {"notes": ["A learned potential took the relaxation's first steps, and DFT finished it. Its relaxation looked for no distortion of lower symmetry, except any that an order of spins or orbitals brings. A separate calculation of its harmonic phonons, in the same method, gave an imaginary mode. That may mean that the crystal would distort at 0 K. These values are for the structure as given.", "Through its 12 O, La1 shares faces with 2 La and 8 Ti, and corners with 10 La. Through its 12 O, La2 shares faces with 4 La and 8 Ti, and corners with 8 La. Through its 12 O, La3 shares faces with 5 La and 8 Ti, and corners with 6 La. Through their 6 O, Ti1 and Ti2 each share faces with 5 La, and corners with 6 Ti (Ti–O–Ti 162 to 180°). Through its 6 O, Ti3 shares faces with 6 La, and corners with 6 Ti (Ti–O–Ti 168 to 180°).", "Another structure of this formula, one from the Materials Project in space group C2, lies 1 meV per atom below the crystal, which counts as a tie, and has nearly the same volume.", "No moments survive from a start with parallel spins.", "Whether the band gap is direct is left open, since the calculated cell is nearly 3 copies of a smaller one, whose bands it folds together."]}, "run_times": {"relaxation_and_ground_state": ["The learned potential PET-MAD, first guess at the structure, which DFT may not use (28 atoms): 15 s on 4 vCPUs (AMD EPYC).", "r²SCAN single point (28 atoms, 36 k-points, spin-polarised): 9 s on 16 vCPUs (AMD EPYC).", "r²SCAN single point (28 atoms, 135 k-points): 87 s on 4 vCPUs (Intel Xeon Platinum 8488C).", "r²SCAN relaxation (28 atoms, 36 k-points, 5 steps): 55 s on 4 vCPUs (AMD EPYC 7R13).", "r²SCAN single point with band energies, 2 runs (28 atoms, 36 k-points): 45 s (bands at 47 k-points) and 50 s (bands at 64 k-points) on 4 vCPUs.", "Together these used 19 vCPU-minutes."]}}